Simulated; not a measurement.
{"material": "Ta on AlSb(001)", "family": "semiconductors under one contact", "design": {"semiconductor": "AlSb", "face": "(001)", "contact": "Ta"}, "name": "Ta on AlSb(001)", "semiconductor": "AlSb", "semiconductor_face": "(001)", "contact": "Ta", "contact_structure": "bcc", "contact_space_group": "Im-3m", "spin": "none, so any magnetic order is left out", "terminating_element": null, "segregated_element": null, "method": "Periodic cells of alternating semiconductor and contact, each with two interfaces and its own orientation of the contact, which takes the strain. The learned potential PET-MAD chose each cell's endings and arrangement. Our DFT code then relaxed all but the semiconductor's middle in r²SCAN (PAW, 480 eV). A barrier joins r²SCAN's Fermi level to the bulk's HSE06 band edges through the electrostatic potential in that middle, with spin–orbit coupling in the valence edge. It and the interface energy are means of the cell's two interfaces. The interface energy is against the bulk semiconductor and the strained contact, whose strain energy is the learned potential's, at the chemical potentials given, and against the pure element for any added atoms. A relaxation has settled once its forces are under 0.12 eV/Å and the next step promises under 0.03 eV, or once they are under 0.35 eV/Å and two steps have gained under 0.03 eV.", "check_against_measurements": {"summary": "The calculated electron barriers were compared with 84 published values, for cleanly laid metals and a few silicides on 16 semiconductors, and their difference between two semiconductors under one contact was 0.42 eV off (root mean square), or 0.38 eV without two partly finished cases. Diamond, SiC, GaN and ZnO were then set aside, as their barriers had been 0.6 to 1.2 eV off in separate checks of changing the contact, and on the other eleven it was 0.30 eV off, against 0.58 eV for predicting none, with barriers that were 0.16 eV too low on average, and nearly 0.4 eV on ZnS, ZnTe and CdTe. The difference between two contacts on one III–V crystal was worse than predicting none, and so was that between two nitrides or other such compounds on Si or Ge. On Ge, counting a later comparison, six of the seven contacts that were calculated under 0.35 eV measure 0.49 to 0.60. The ordered alloys, InAs, GaSb, AlSb, AlP, BP, BAs, BeTe, CdSe, the polar faces of CdS, compound contacts on any of these but Si and Ge, hole barriers, interface energies and the effect of changing the face are unchecked.", "properties": {"electron barrier": {"bar": "missed, with an error in a change of 0.42 eV, against a bar of 0.40 and 1.50 for predicting no change, once two partly finished cases are counted", "least_change_taken_as_resolved": "0.45 eV"}}, "failed": {"a barrier's change between two contacts on one III–V crystal": "an error in a change of 0.22 eV, against a bar of 0.40 and 0.17 for predicting no change", "a barrier's change between two nitrides or other such compounds on Si or Ge": "an error in a change of 0.36 eV, against a bar of 0.40 and 0.26 for predicting no change"}}, "notes": ["every interface is clean and at 0 K; the search lets the outer 3 to 4 Å of each crystal mix, which for a reactive metal can take up most or all of the contact, as that may be only 11 Å thick", "the search is short and can miss the lowest arrangement, and the barriers have no image lowering or band bending", "the k-mesh is shifted to leave out the zone's centre, so states at a band's very edge aren't sampled; a negative barrier means that the Fermi level lies in the band, and its size is rough", "VASP supplied the band edges' small steps from the k-mesh to the true extrema, and the spin–orbit shift"], "electron_barrier_eV": 0.97, "hole_barrier_eV": 0.6, "hse06_band_gap_eV": 1.57, "interface_energy_J_per_m2": 0.93, "values_are": "means over the cells", "cells_without_a_result": 0, "barrier_standard_error_eV": 0.07, "barrier_standard_error_is": "from the 0.14 eV by which such a contact's cells usually scatter", "chemical_potentials_against_the_elements_eV": {"Al": -0.27, "Sb": -0.27, "Ta": 0.0}, "cells": [{"contact_face": "(100)", "contact_strains_percent": [-1.4, -1.4], "area_angstrom2": 95.5, "formula": "Al40Sb40Ta70", "electron_barrier_eV": 0.96, "hole_barrier_eV": 0.61, "interface_energy_J_per_m2": 1.0, "rough_electron_barriers_at_the_semiconductors_upper_and_lower_faces_from_the_field_in_its_middle_eV": [0.91, 1.02], "k_mesh": [4, 4, 1], "largest_force_eV_per_angstrom": 0.07, "relaxation_settled": true, "thickest_mixed_layer_angstrom": 0.3, "contact_atoms": 70, "contact_atoms_over_3.6_angstrom_from_the_semiconductors": 35, "structure_from_the_learned_potential": {"lattice_angstrom": [[4.37, 8.74, 0.0], [-8.74, 4.37, 0.0], [-2.791, -2.074, 36.695]], "species": ["Ta", "Ta", "Ta", "Ta", "Ta", "Ta", "Ta", "Ta", "Ta", "Al", "Al", "Al", "Ta", "Ta", "Ta", "Ta", "Ta", "Ta", "Al", "Al", "Sb", "Sb", "Sb", "Sb", "Sb", "Sb", "Sb", "Al", "Al", "Al", "Al", "Al", "Sb", "Sb", "Sb", "Sb", "Sb", "Al", "Al", "Al", "Al", "Al", "Sb", "Sb", "Sb", "Sb", "Sb", "Al", "Al", "Al", "Al", "Al", "Sb", "Sb", "Sb", "Sb", "Sb", "Al", "Al", "Al", "Al", "Al", "Sb", "Sb", "Sb", "Sb", "Sb", "Al", "Al", "Al", "Al", "Al", "Sb", "Sb", "Sb", "Sb", "Sb", "Al", "Al", "Al", "Al", "Al", "Sb", "Sb", "Sb", "Sb", "Sb", "Al", "Ta", "Al", "Sb", "Al", "Sb", "Sb", "Al", "Al", "Ta", "Ta", "Ta", "Ta", "Ta", "Ta", "Ta", "Ta", "Ta", "Ta", "Ta", "Ta", "Ta", "Ta", "Ta", "Ta", "Ta", "Ta", "Ta", "Ta", "Ta", "Ta", "Ta", "Ta", "Ta", "Ta", "Ta", "Ta", "Ta", "Ta", "Ta", "Ta", "Ta", "Ta", "Ta", "Ta", "Ta", "Ta", "Ta", "Ta", "Ta", "Ta", "Ta", "Ta", "Ta", "Ta", "Ta", "Ta", "Ta", "Ta", "Ta", "Ta", "Ta", "Ta"], "cartesian_positions_angstrom": [[-2.877, 8.044, -14.387], [-4.311, 5.105, -14.289], [-1.385, 10.899, -14.213], [1.469, 9.448, -14.19], [0.055, 6.515, -14.191], [-5.749, 9.503, -14.128], [-7.244, 6.5, -14.098], [-1.382, 3.699, -14.126], [-4.316, 12.357, -14.04], [-0.77, 8.678, -12.784], [-4.93, 7.289, -12.743], [-3.604, 2.935, -12.732], [-2.24, 6.035, -12.655], [0.817, 4.329, -12.486], [-0.863, 1.477, -12.471], [-6.343, 4.265, -12.477], [2.114, 7.29, -12.428], [-3.36, 10.005, -12.436], [-4.338, 12.286, -11.258], [-1.552, 3.788, -11.078], [-7.286, 6.426, -10.942], [-5.632, 9.398, -10.861], [-0.14, 6.469, -10.903], [-4.099, 5.076, -10.83], [2.254, 9.171, -10.075], [-2.145, 8.94, -10.017], [-2.217, 11.8, -9.813], [0.076, 8.799, -8.474], [-4.356, 8.732, -8.476], [-4.368, 12.999, -8.441], [-0.795, 4.323, -8.455], [-3.424, 4.399, -8.262], [-4.342, 2.236, -6.939], [-4.384, 6.543, -6.962], [-4.41, 10.867, -6.879], [0.03, 2.182, -7.011], [0.006, 6.521, -7.024], [2.185, 6.555, -5.408], [-2.185, 2.185, -5.408], [-2.185, 6.555, -5.408], [-2.185, 10.925, -5.408], [-6.555, 6.555, -5.408], [2.185, 8.74, -3.863], [-2.185, 4.37, -3.863], [-2.185, 8.74, -3.863], [-6.555, 4.37, -3.863], [2.185, 4.37, -3.863], [-4.37, 8.74, -2.318], [0.0, 0.0, -2.318], [0.0, 4.37, -2.318], [0.0, 8.74, -2.318], [-4.37, 4.37, -2.318], [-4.37, 10.925, -0.772], [0.0, 2.185, -0.772], [0.0, 6.555, -0.772], [-4.37, 2.185, -0.772], [-4.37, 6.555, -0.772], [-2.185, 6.555, 0.772], [-2.185, 10.925, 0.772], [-6.555, 6.555, 0.772], [2.185, 6.555, 0.772], [-2.185, 2.185, 0.772], [-2.185, 8.74, 2.318], [-6.555, 4.37, 2.318], [2.185, 4.37, 2.318], [2.185, 8.74, 2.318], [-2.185, 4.37, 2.318], [0.0, 4.37, 3.863], [0.0, 8.74, 3.863], [-4.37, 4.37, 3.863], [-4.37, 8.74, 3.863], [-4.37, 13.11, 3.863], [0.0, 6.555, 5.408], [-4.37, 2.185, 5.408], [-4.37, 6.555, 5.408], [-4.37, 10.925, 5.408], [0.0, 2.185, 5.408], [-6.498, 6.559, 6.943], [2.23, 6.575, 7.022], [-2.197, 2.106, 6.92], [-2.222, 6.561, 6.992], [-2.236, 10.979, 6.928], [-5.83, 8.703, 8.392], [-2.8, 8.82, 8.377], [-2.492, 4.24, 8.455], [-6.496, 4.398, 8.534], [2.265, 8.794, 8.609], [-4.734, 3.692, 10.526], [-2.051, 2.294, 10.608], [-7.941, 5.293, 10.675], [-0.493, 5.002, 10.683], [0.774, 8.41, 10.847], [-4.81, 11.07, 10.887], [-3.634, 6.587, 10.882], [-1.866, 9.531, 10.902], [-6.419, 8.015, 10.983], [-1.27, 7.26, 12.352], [-2.585, 11.842, 12.41], [0.194, 10.493, 12.394], [3.059, 8.924, 12.399], [1.619, 6.012, 12.381], [0.126, 2.901, 12.419], [-2.737, 4.399, 12.469], [-5.769, 5.767, 12.482], [-4.173, 8.841, 12.502], [-6.398, 8.115, 13.994], [-1.988, 9.557, 14.005], [0.878, 8.132, 14.01], [-4.911, 11.063, 14.032], [-3.481, 6.624, 14.067], [-0.53, 5.185, 14.058], [-2.011, 2.28, 14.103], [-7.876, 5.167, 14.133], [-4.915, 3.745, 14.19], [-5.664, 5.949, 15.772], [-2.714, 4.479, 15.775], [0.185, 3.023, 15.76], [-2.752, 11.724, 15.768], [0.168, 10.271, 15.767], [3.061, 8.825, 15.752], [-4.197, 8.844, 15.704], [-1.274, 7.384, 15.715], [1.638, 5.934, 15.704], [-7.851, 5.197, 17.462], [-4.921, 3.736, 17.463], [-2.005, 2.279, 17.471], [-4.935, 11.022, 17.438], [-2.013, 9.56, 17.442], [0.904, 8.101, 17.445], [-6.38, 8.132, 17.433], [-3.453, 6.668, 17.437], [-0.54, 5.208, 17.44], [3.07, 8.828, 19.165], [-2.749, 11.749, 19.136], [0.19, 10.288, 19.145], [1.63, 5.936, 19.151], [-4.202, 8.859, 19.12], [-1.257, 7.384, 19.151], [0.174, 3.035, 19.151], [-5.654, 5.944, 19.119], [-2.716, 4.461, 19.132], [0.903, 8.117, 20.901], [-4.947, 11.037, 20.871], [-1.986, 9.563, 20.796], [-0.542, 5.2, 20.879], [-6.401, 8.151, 20.837], [-3.424, 6.663, 20.748], [-1.98, 2.257, 20.886], [-7.902, 5.222, 20.778], [-4.904, 3.73, 20.801]]}, "structure_relaxed_in_r2scan": {"lattice_angstrom": [[4.37, 8.74, 0.0], [-8.74, 4.37, 0.0], [-2.814, -2.081, 36.719]], "species": ["Ta", "Ta", "Ta", "Ta", "Ta", "Ta", "Ta", "Ta", "Ta", "Al", "Al", "Al", "Ta", "Ta", "Ta", "Ta", "Ta", "Ta", "Al", "Al", "Sb", "Sb", "Sb", "Sb", "Sb", "Sb", "Sb", "Al", "Al", "Al", "Al", "Al", "Sb", "Sb", "Sb", "Sb", "Sb", "Al", "Al", "Al", "Al", "Al", "Sb", "Sb", "Sb", "Sb", "Sb", "Al", "Al", "Al", "Al", "Al", "Sb", "Sb", "Sb", "Sb", "Sb", "Al", "Al", "Al", "Al", "Al", "Sb", "Sb", "Sb", "Sb", "Sb", "Al", "Al", "Al", "Al", "Al", "Sb", "Sb", "Sb", "Sb", "Sb", "Al", "Al", "Al", "Al", "Al", "Sb", "Sb", "Sb", "Sb", "Sb", "Al", "Ta", "Al", "Sb", "Al", "Sb", "Sb", "Al", "Al", "Ta", "Ta", "Ta", "Ta", "Ta", "Ta", "Ta", "Ta", "Ta", "Ta", "Ta", "Ta", "Ta", "Ta", "Ta", "Ta", "Ta", "Ta", "Ta", "Ta", "Ta", "Ta", "Ta", "Ta", "Ta", "Ta", "Ta", "Ta", "Ta", "Ta", "Ta", "Ta", "Ta", "Ta", "Ta", "Ta", "Ta", "Ta", "Ta", "Ta", "Ta", "Ta", "Ta", "Ta", "Ta", "Ta", "Ta", "Ta", "Ta", "Ta", "Ta", "Ta", "Ta", "Ta"], "cartesian_positions_angstrom": [[-2.856, 8.035, -14.404], [-4.285, 5.095, -14.322], [-1.371, 10.92, -14.249], [1.51, 9.454, -14.251], [0.074, 6.526, -14.216], [-5.717, 9.491, -14.159], [-7.214, 6.509, -14.126], [-1.362, 3.688, -14.194], [-4.293, 12.376, -14.092], [-0.739, 8.726, -12.785], [-4.912, 7.258, -12.762], [-3.575, 2.896, -12.735], [-2.232, 5.996, -12.728], [0.825, 4.344, -12.556], [-0.845, 1.468, -12.548], [-6.319, 4.26, -12.527], [2.137, 7.354, -12.502], [-3.321, 10.036, -12.508], [-4.325, 12.293, -11.242], [-1.486, 3.768, -11.055], [-7.268, 6.444, -10.994], [-5.61, 9.48, -10.928], [-0.142, 6.518, -10.979], [-4.023, 4.979, -10.828], [2.286, 9.235, -10.094], [-2.128, 9.047, -9.994], [-2.195, 11.902, -9.769], [0.099, 8.764, -8.511], [-4.337, 8.747, -8.502], [-4.394, 12.988, -8.43], [-0.858, 4.291, -8.427], [-3.483, 4.378, -8.215], [-4.342, 2.18, -6.927], [-4.4, 6.56, -6.966], [-4.417, 10.855, -6.876], [0.031, 2.165, -7.0], [0.009, 6.504, -7.037], [2.185, 6.555, -5.408], [-2.185, 2.185, -5.408], [-2.185, 6.555, -5.408], [-2.185, 10.925, -5.408], [-6.555, 6.555, -5.408], [2.185, 8.74, -3.863], [-2.185, 4.37, -3.863], [-2.185, 8.74, -3.863], [-6.555, 4.37, -3.863], [2.185, 4.37, -3.863], [-4.37, 8.74, -2.318], [0.0, 0.0, -2.318], [0.0, 4.37, -2.318], [0.0, 8.74, -2.318], [-4.37, 4.37, -2.318], [-4.37, 10.925, -0.772], [0.0, 2.185, -0.772], [0.0, 6.555, -0.772], [-4.37, 2.185, -0.772], [-4.37, 6.555, -0.772], [-2.185, 6.555, 0.772], [-2.185, 10.925, 0.772], [-6.555, 6.555, 0.772], [2.185, 6.555, 0.772], [-2.185, 2.185, 0.772], [-2.185, 8.74, 2.318], [-6.555, 4.37, 2.318], [2.185, 4.37, 2.318], [2.185, 8.74, 2.318], [-2.185, 4.37, 2.318], [0.0, 4.37, 3.863], [0.0, 8.74, 3.863], [-4.37, 4.37, 3.863], [-4.37, 8.74, 3.863], [-4.37, 13.11, 3.863], [0.0, 6.555, 5.408], [-4.37, 2.185, 5.408], [-4.37, 6.555, 5.408], [-4.37, 10.925, 5.408], [0.0, 2.185, 5.408], [-6.496, 6.545, 6.925], [2.235, 6.592, 7.017], [-2.193, 2.097, 6.948], [-2.229, 6.542, 6.994], [-2.23, 11.004, 6.907], [-5.824, 8.705, 8.377], [-2.798, 8.831, 8.351], [-2.469, 4.227, 8.508], [-6.548, 4.407, 8.51], [2.255, 8.772, 8.638], [-4.786, 3.666, 10.472], [-2.022, 2.293, 10.67], [-7.92, 5.22, 10.722], [-0.506, 5.015, 10.764], [0.731, 8.392, 10.864], [-4.825, 11.058, 10.928], [-3.668, 6.631, 10.875], [-1.887, 9.521, 10.874], [-6.362, 8.015, 10.972], [-1.313, 7.286, 12.414], [-2.572, 11.82, 12.481], [0.181, 10.502, 12.416], [3.045, 8.934, 12.452], [1.619, 5.983, 12.464], [0.158, 2.895, 12.464], [-2.788, 4.413, 12.495], [-5.767, 5.746, 12.534], [-4.156, 8.852, 12.596], [-6.394, 8.109, 14.066], [-1.988, 9.56, 14.081], [0.873, 8.13, 14.042], [-4.924, 11.064, 14.082], [-3.482, 6.628, 14.104], [-0.536, 5.187, 14.083], [-2.011, 2.302, 14.11], [-7.866, 5.179, 14.159], [-4.915, 3.739, 14.22], [-5.665, 5.953, 15.792], [-2.727, 4.482, 15.782], [0.192, 3.024, 15.754], [-2.759, 11.728, 15.79], [0.166, 10.28, 15.779], [3.062, 8.838, 15.743], [-4.197, 8.842, 15.735], [-1.276, 7.385, 15.729], [1.636, 5.941, 15.72], [-7.848, 5.198, 17.467], [-4.924, 3.741, 17.496], [-2.0, 2.289, 17.48], [-4.934, 11.024, 17.467], [-2.005, 9.558, 17.455], [0.894, 8.107, 17.472], [-6.376, 8.135, 17.463], [-3.457, 6.665, 17.454], [-0.543, 5.209, 17.462], [3.072, 8.841, 19.175], [-2.745, 11.747, 19.148], [0.199, 10.291, 19.159], [1.64, 5.935, 19.172], [-4.197, 8.856, 19.123], [-1.262, 7.377, 19.167], [0.175, 3.031, 19.17], [-5.644, 5.939, 19.14], [-2.712, 4.461, 19.14], [0.921, 8.111, 20.884], [-4.947, 11.045, 20.852], [-1.98, 9.579, 20.784], [-0.54, 5.19, 20.88], [-6.402, 8.144, 20.826], [-3.425, 6.646, 20.753], [-1.972, 2.268, 20.871], [-7.899, 5.219, 20.8], [-4.892, 3.726, 20.786]]}}, {"contact_face": "(110)", "contact_strains_percent": [4.5, -1.4], "area_angstrom2": 95.5, "formula": "Al47Sb44Ta74", "electron_barrier_eV": 1.14, "hole_barrier_eV": 0.43, "interface_energy_J_per_m2": 0.96, "k_mesh": [4, 4, 1], "largest_force_eV_per_angstrom": 0.056, "relaxation_settled": true, "thickest_mixed_layer_angstrom": 0.4, "contact_atoms": 74, "contact_atoms_over_3.6_angstrom_from_the_semiconductors": 48, "structure_from_the_learned_potential": {"lattice_angstrom": [[4.37, 8.74, 0.0], [-8.74, 4.37, 0.0], [4.957, 1.493, 40.658]], "species": ["Ta", "Ta", "Ta", "Ta", "Ta", "Ta", "Ta", "Ta", "Ta", "Ta", "Ta", "Ta", "Ta", "Ta", "Ta", "Ta", "Ta", "Ta", "Ta", "Ta", "Ta", "Ta", "Ta", "Ta", "Al", "Al", "Al", "Al", "Sb", "Al", "Sb", "Sb", "Sb", "Ta", "Al", "Sb", "Sb", "Sb", "Sb", "Sb", "Al", "Al", "Al", "Al", "Al", "Sb", "Sb", "Sb", "Sb", "Sb", "Al", "Al", "Al", "Al", "Al", "Sb", "Sb", "Sb", "Sb", "Sb", "Al", "Al", "Al", "Al", "Al", "Sb", "Sb", "Sb", "Sb", "Sb", "Al", "Al", "Al", "Al", "Al", "Sb", "Sb", "Sb", "Sb", "Sb", "Al", "Al", "Al", "Al", "Al", "Sb", "Sb", "Sb", "Sb", "Sb", "Al", "Al", "Al", "Al", "Al", "Sb", "Sb", "Sb", "Sb", "Sb", "Al", "Al", "Al", "Al", "Al", "Sb", "Sb", "Sb", "Al", "Sb", "Al", "Al", "Sb", "Ta", "Al", "Al", "Al", "Ta", "Ta", "Ta", "Ta", "Ta", "Ta", "Ta", "Ta", "Ta", "Ta", "Ta", "Ta", "Ta", "Ta", "Ta", "Ta", "Ta", "Ta", "Ta", "Ta", "Ta", "Ta", "Ta", "Ta", "Ta", "Ta", "Ta", "Ta", "Ta", "Ta", "Ta", "Ta", "Ta", "Ta", "Ta", "Ta", "Ta", "Ta", "Ta", "Ta", "Ta", "Ta", "Ta", "Ta", "Ta", "Ta", "Ta", "Ta"], "cartesian_positions_angstrom": [[2.128, 4.772, -16.952], [1.704, 7.713, -16.92], [-0.869, 6.245, -16.917], [-6.277, 6.228, -16.846], [-0.487, 3.325, -16.845], [-3.732, 7.677, -16.85], [-0.085, 0.413, -16.825], [-3.048, 1.874, -16.831], [-4.056, 10.609, -16.833], [-1.218, 9.163, -16.827], [-3.381, 4.755, -16.777], [-5.923, 3.327, -16.748], [0.646, 5.554, -14.778], [3.117, 6.965, -14.66], [-5.149, 8.454, -14.608], [1.073, 2.738, -14.607], [0.244, 8.388, -14.58], [-1.613, 1.131, -14.565], [-2.246, 6.9, -14.554], [-4.884, 5.498, -14.502], [-1.807, 4.005, -14.501], [-7.484, 4.154, -14.47], [-2.618, 9.91, -14.459], [-4.361, 2.539, -14.355], [2.01, 4.917, -12.568], [1.91, 8.06, -12.492], [-3.347, 5.005, -12.399], [-5.818, 3.593, -12.369], [-0.044, 1.566, -12.33], [-0.823, 9.496, -12.314], [-0.49, 6.355, -12.317], [-4.213, 10.977, -12.274], [-3.635, 7.775, -12.28], [-6.115, 6.47, -12.156], [-2.799, 2.216, -11.977], [-2.29, 4.19, -10.087], [-6.523, 8.428, -10.05], [2.04, 8.859, -9.988], [-2.099, 9.238, -9.95], [-6.408, 4.594, -9.954], [-0.01, 0.031, -8.619], [-0.014, 4.305, -8.615], [-4.359, 8.84, -8.547], [-0.051, 8.658, -8.409], [-4.316, 4.343, -8.384], [-4.373, 2.14, -6.893], [-4.336, 6.621, -6.969], [-4.383, 10.995, -6.982], [-0.012, 2.172, -6.989], [-0.006, 6.445, -6.968], [2.185, 6.555, -5.408], [-2.185, 2.185, -5.408], [-2.185, 6.555, -5.408], [-2.185, 10.925, -5.408], [-6.555, 6.555, -5.408], [2.185, 8.74, -3.863], [-2.185, 4.37, -3.863], [-2.185, 8.74, -3.863], [-6.555, 4.37, -3.863], [2.185, 4.37, -3.863], [-4.37, 8.74, -2.318], [0.0, 0.0, -2.318], [0.0, 4.37, -2.318], [0.0, 8.74, -2.318], [-4.37, 4.37, -2.318], [-4.37, 10.925, -0.772], [0.0, 2.185, -0.772], [0.0, 6.555, -0.772], [-4.37, 2.185, -0.772], [-4.37, 6.555, -0.772], [-2.185, 6.555, 0.772], [-2.185, 10.925, 0.772], [-6.555, 6.555, 0.772], [2.185, 6.555, 0.772], [-2.185, 2.185, 0.772], [-2.185, 8.74, 2.318], [-6.555, 4.37, 2.318], [2.185, 4.37, 2.318], [2.185, 8.74, 2.318], [-2.185, 4.37, 2.318], [0.0, 4.37, 3.863], [0.0, 8.74, 3.863], [-4.37, 4.37, 3.863], [-4.37, 8.74, 3.863], [-4.37, 13.11, 3.863], [0.0, 6.555, 5.408], [-4.37, 2.185, 5.408], [-4.37, 6.555, 5.408], [-4.37, 10.925, 5.408], [0.0, 2.185, 5.408], [-6.565, 6.622, 6.954], [2.192, 6.543, 6.92], [-2.2, 2.18, 7.022], [-2.213, 6.489, 6.933], [-2.147, 10.884, 6.945], [-6.63, 4.387, 8.381], [-2.106, 8.649, 8.475], [-6.444, 8.813, 8.538], [2.194, 8.659, 8.55], [-2.267, 4.39, 8.596], [0.024, 5.0, 9.938], [-4.344, 12.359, 9.932], [0.026, 7.932, 9.962], [-4.13, 9.495, 9.981], [-4.595, 4.84, 10.052], [-5.472, 3.128, 11.996], [-2.355, 1.981, 12.084], [-8.05, 5.254, 12.175], [-5.382, 6.314, 12.184], [-6.012, 9.122, 12.205], [0.068, 3.712, 12.262], [0.051, 6.503, 12.263], [-2.577, 5.546, 12.269], [-3.871, 11.005, 12.276], [-0.377, 9.171, 12.287], [2.443, 7.952, 12.386], [-3.002, 8.381, 12.495], [-3.568, 3.37, 14.39], [-6.391, 4.72, 14.42], [-1.772, 10.512, 14.448], [1.626, 6.25, 14.493], [-0.64, 1.972, 14.488], [-1.311, 7.684, 14.503], [-6.804, 7.632, 14.524], [-0.949, 4.86, 14.546], [1.234, 9.184, 14.558], [-3.922, 6.326, 14.588], [-4.621, 12.19, 14.608], [-4.336, 9.226, 14.662], [-4.972, 4.079, 16.766], [-2.091, 2.65, 16.778], [-7.882, 5.545, 16.788], [-0.263, 9.927, 16.787], [0.13, 7.006, 16.814], [-2.43, 5.54, 16.82], [0.486, 4.082, 16.829], [-3.144, 11.346, 16.83], [-5.358, 7.008, 16.855], [-2.778, 8.438, 16.857], [2.669, 8.489, 16.858], [-5.736, 9.937, 16.885], [-3.879, 6.271, 19.168], [-1.692, 10.637, 19.131], [-4.254, 9.188, 19.179], [-6.811, 7.722, 19.167], [-6.428, 4.815, 19.126], [-4.612, 12.116, 19.15], [1.569, 6.276, 19.165], [-0.975, 4.818, 19.157], [-0.616, 1.917, 19.136], [1.208, 9.194, 19.138], [-1.33, 7.722, 19.166], [-3.518, 3.364, 19.129], [-5.343, 6.996, 21.496], [-3.162, 11.376, 21.434], [-5.725, 9.911, 21.491], [0.469, 4.092, 21.513], [-7.906, 5.556, 21.458], [2.653, 8.462, 21.465], [0.122, 6.982, 21.506], [-2.419, 5.539, 21.508], [-2.056, 2.64, 21.487], [-0.219, 9.902, 21.448], [-2.789, 8.456, 21.486], [-4.964, 4.08, 21.455]]}, "structure_relaxed_in_r2scan": {"lattice_angstrom": [[4.37, 8.74, 0.0], [-8.74, 4.37, 0.0], [4.997, 1.447, 40.6]], "species": ["Ta", "Ta", "Ta", "Ta", "Ta", "Ta", "Ta", "Ta", "Ta", "Ta", "Ta", "Ta", "Ta", "Ta", "Ta", "Ta", "Ta", "Ta", "Ta", "Ta", "Ta", "Ta", "Ta", "Ta", "Al", "Al", "Al", "Al", "Sb", "Al", "Sb", "Sb", "Sb", "Ta", "Al", "Sb", "Sb", "Sb", "Sb", "Sb", "Al", "Al", "Al", "Al", "Al", "Sb", "Sb", "Sb", "Sb", "Sb", "Al", "Al", "Al", "Al", "Al", "Sb", "Sb", "Sb", "Sb", "Sb", "Al", "Al", "Al", "Al", "Al", "Sb", "Sb", "Sb", "Sb", "Sb", "Al", "Al", "Al", "Al", "Al", "Sb", "Sb", "Sb", "Sb", "Sb", "Al", "Al", "Al", "Al", "Al", "Sb", "Sb", "Sb", "Sb", "Sb", "Al", "Al", "Al", "Al", "Al", "Sb", "Sb", "Sb", "Sb", "Sb", "Al", "Al", "Al", "Al", "Al", "Sb", "Sb", "Sb", "Al", "Sb", "Al", "Al", "Sb", "Ta", "Al", "Al", "Al", "Ta", "Ta", "Ta", "Ta", "Ta", "Ta", "Ta", "Ta", "Ta", "Ta", "Ta", "Ta", "Ta", "Ta", "Ta", "Ta", "Ta", "Ta", "Ta", "Ta", "Ta", "Ta", "Ta", "Ta", "Ta", "Ta", "Ta", "Ta", "Ta", "Ta", "Ta", "Ta", "Ta", "Ta", "Ta", "Ta", "Ta", "Ta", "Ta", "Ta", "Ta", "Ta", "Ta", "Ta", "Ta", "Ta", "Ta", "Ta"], "cartesian_positions_angstrom": [[2.112, 4.847, -16.933], [1.674, 7.776, -16.915], [-0.891, 6.304, -16.901], [-6.287, 6.289, -16.846], [-0.489, 3.402, -16.857], [-3.744, 7.738, -16.845], [-0.102, 0.476, -16.842], [-3.066, 1.944, -16.831], [-4.077, 10.679, -16.852], [-1.24, 9.219, -16.812], [-3.387, 4.824, -16.796], [-5.926, 3.387, -16.781], [0.642, 5.614, -14.79], [3.09, 7.033, -14.708], [-5.2, 8.516, -14.603], [1.061, 2.787, -14.589], [0.231, 8.475, -14.576], [-1.625, 1.209, -14.585], [-2.255, 6.963, -14.564], [-4.886, 5.579, -14.505], [-1.818, 4.086, -14.531], [-7.484, 4.225, -14.515], [-2.626, 9.964, -14.508], [-4.37, 2.631, -14.395], [1.888, 4.904, -12.528], [1.87, 7.995, -12.45], [-3.394, 4.998, -12.384], [-5.866, 3.569, -12.382], [-0.078, 1.572, -12.338], [-0.876, 9.526, -12.324], [-0.54, 6.409, -12.308], [-4.258, 11.004, -12.327], [-3.705, 7.782, -12.293], [-6.167, 6.445, -12.113], [-2.857, 2.185, -12.001], [-2.275, 4.164, -10.1], [-6.543, 8.442, -10.034], [2.035, 8.86, -9.991], [-2.09, 9.32, -9.922], [-6.413, 4.541, -9.943], [-0.014, 0.004, -8.601], [-0.025, 4.298, -8.596], [-4.349, 8.81, -8.556], [-0.055, 8.664, -8.394], [-4.301, 4.328, -8.396], [-4.364, 2.142, -6.886], [-4.338, 6.599, -6.973], [-4.385, 10.963, -6.978], [-0.011, 2.157, -6.982], [-0.009, 6.446, -6.959], [2.185, 6.555, -5.408], [-2.185, 2.185, -5.408], [-2.185, 6.555, -5.408], [-2.185, 10.925, -5.408], [-6.555, 6.555, -5.408], [2.185, 8.74, -3.863], [-2.185, 4.37, -3.863], [-2.185, 8.74, -3.863], [-6.555, 4.37, -3.863], [2.185, 4.37, -3.863], [-4.37, 8.74, -2.318], [0.0, 0.0, -2.318], [0.0, 4.37, -2.318], [0.0, 8.74, -2.318], [-4.37, 4.37, -2.318], [-4.37, 10.925, -0.772], [0.0, 2.185, -0.772], [0.0, 6.555, -0.772], [-4.37, 2.185, -0.772], [-4.37, 6.555, -0.772], [-2.185, 6.555, 0.772], [-2.185, 10.925, 0.772], [-6.555, 6.555, 0.772], [2.185, 6.555, 0.772], [-2.185, 2.185, 0.772], [-2.185, 8.74, 2.318], [-6.555, 4.37, 2.318], [2.185, 4.37, 2.318], [2.185, 8.74, 2.318], [-2.185, 4.37, 2.318], [0.0, 4.37, 3.863], [0.0, 8.74, 3.863], [-4.37, 4.37, 3.863], [-4.37, 8.74, 3.863], [-4.37, 13.11, 3.863], [0.0, 6.555, 5.408], [-4.37, 2.185, 5.408], [-4.37, 6.555, 5.408], [-4.37, 10.925, 5.408], [0.0, 2.185, 5.408], [-6.568, 6.616, 6.951], [2.192, 6.561, 6.923], [-2.196, 2.189, 7.021], [-2.214, 6.486, 6.933], [-2.15, 10.892, 6.946], [-6.673, 4.384, 8.398], [-2.127, 8.648, 8.476], [-6.451, 8.815, 8.53], [2.177, 8.678, 8.554], [-2.285, 4.398, 8.616], [0.032, 4.99, 9.955], [-4.377, 12.325, 9.952], [0.005, 7.961, 9.974], [-4.168, 9.488, 9.98], [-4.621, 4.895, 10.009], [-5.474, 3.102, 11.987], [-2.304, 2.022, 12.165], [-7.98, 5.27, 12.199], [-5.311, 6.253, 12.211], [-5.967, 9.1, 12.255], [0.119, 3.737, 12.307], [0.115, 6.518, 12.269], [-2.513, 5.607, 12.333], [-3.844, 10.979, 12.288], [-0.306, 9.188, 12.322], [2.509, 7.97, 12.383], [-2.916, 8.409, 12.523], [-3.568, 3.367, 14.416], [-6.351, 4.7, 14.462], [-1.714, 10.512, 14.489], [1.678, 6.257, 14.508], [-0.594, 1.966, 14.54], [-1.262, 7.695, 14.573], [-6.76, 7.613, 14.565], [-0.905, 4.832, 14.626], [1.274, 9.177, 14.597], [-3.91, 6.344, 14.654], [-4.574, 12.21, 14.643], [-4.287, 9.249, 14.678], [-4.93, 4.076, 16.78], [-2.038, 2.664, 16.805], [-7.85, 5.552, 16.832], [-0.219, 9.931, 16.824], [0.157, 7.021, 16.833], [-2.394, 5.542, 16.864], [0.528, 4.09, 16.852], [-3.1, 11.349, 16.841], [-5.331, 7.017, 16.871], [-2.734, 8.432, 16.866], [2.696, 8.495, 16.869], [-5.695, 9.953, 16.885], [-3.855, 6.29, 19.153], [-1.663, 10.65, 19.134], [-4.213, 9.21, 19.157], [-6.769, 7.731, 19.152], [-6.386, 4.815, 19.126], [-4.567, 12.139, 19.143], [1.601, 6.289, 19.147], [-0.941, 4.819, 19.139], [-0.579, 1.928, 19.147], [1.23, 9.201, 19.131], [-1.304, 7.733, 19.165], [-3.497, 3.364, 19.114], [-5.314, 7.019, 21.459], [-3.134, 11.39, 21.401], [-5.696, 9.92, 21.457], [0.509, 4.108, 21.471], [-7.871, 5.583, 21.438], [2.682, 8.47, 21.434], [0.14, 6.992, 21.483], [-2.388, 5.552, 21.483], [-2.028, 2.658, 21.471], [-0.199, 9.918, 21.427], [-2.765, 8.464, 21.459], [-4.94, 4.101, 21.422]]}}, {"contact_face": "(110)", "contact_strains_percent": [2.4, -3.4], "area_angstrom2": 114.6, "formula": "Al50Sb52Ta92", "electron_barrier_eV": 0.85, "hole_barrier_eV": 0.72, "interface_energy_J_per_m2": 0.95, "rough_electron_barriers_at_the_semiconductors_upper_and_lower_faces_from_the_field_in_its_middle_eV": [0.66, 1.04], "k_mesh": [4, 2, 1], "largest_force_eV_per_angstrom": 0.096, "relaxation_settled": true, "thickest_mixed_layer_angstrom": 0.4, "contact_atoms": 92, "contact_atoms_over_3.6_angstrom_from_the_semiconductors": 60, "structure_from_the_learned_potential": {"lattice_angstrom": [[-8.74, 0.0, 0.0], [-4.37, -13.11, 0.0], [0.846, -4.848, 39.376]], "species": ["Ta", "Ta", "Ta", "Ta", "Ta", "Ta", "Ta", "Ta", "Ta", "Ta", "Ta", "Ta", "Ta", "Ta", "Ta", "Ta", "Ta", "Ta", "Ta", "Ta", "Ta", "Ta", "Ta", "Ta", "Ta", "Ta", "Ta", "Ta", "Ta", "Ta", "Al", "Al", "Al", "Al", "Sb", "Al", "Sb", "Sb", "Sb", "Al", "Ta", "Sb", "Al", "Sb", "Sb", "Sb", "Sb", "Sb", "Sb", "Al", "Al", "Al", "Al", "Al", "Al", "Sb", "Sb", "Sb", "Sb", "Sb", "Sb", "Al", "Al", "Al", "Al", "Al", "Al", "Sb", "Sb", "Sb", "Sb", "Sb", "Sb", "Al", "Al", "Al", "Al", "Al", "Al", "Sb", "Sb", "Sb", "Sb", "Sb", "Sb", "Al", "Al", "Al", "Al", "Al", "Al", "Sb", "Sb", "Sb", "Sb", "Sb", "Sb", "Al", "Al", "Al", "Al", "Al", "Al", "Sb", "Sb", "Sb", "Sb", "Sb", "Sb", "Al", "Al", "Al", "Al", "Al", "Al", "Sb", "Sb", "Sb", "Sb", "Sb", "Sb", "Ta", "Sb", "Sb", "Sb", "Sb", "Sb", "Al", "Al", "Al", "Al", "Al", "Al", "Al", "Ta", "Ta", "Ta", "Ta", "Ta", "Ta", "Ta", "Ta", "Ta", "Ta", "Ta", "Ta", "Ta", "Ta", "Ta", "Ta", "Ta", "Ta", "Ta", "Ta", "Ta", "Ta", "Ta", "Ta", "Ta", "Ta", "Ta", "Ta", "Ta", "Ta", "Ta", "Ta", "Ta", "Ta", "Ta", "Ta", "Ta", "Ta", "Ta", "Ta", "Ta", "Ta", "Ta", "Ta", "Ta", "Ta", "Ta", "Ta", "Ta", "Ta", "Ta", "Ta", "Ta", "Ta", "Ta", "Ta", "Ta", "Ta", "Ta", "Ta"], "cartesian_positions_angstrom": [[-8.29, -12.756, -16.977], [-5.908, -11.019, -16.923], [-0.668, -0.556, -16.91], [-9.153, -10.135, -16.894], [-3.07, -2.281, -16.884], [-6.831, -8.376, -16.868], [-3.595, -9.273, -16.865], [-11.488, -11.899, -16.878], [-2.162, -4.896, -16.828], [-4.47, -6.653, -16.833], [-7.717, -5.764, -16.831], [-5.373, -4.046, -16.821], [-8.567, -3.163, -16.823], [-6.231, -1.422, -16.844], [-10.022, -7.516, -16.794], [-2.354, 0.004, -14.74], [-9.796, -12.352, -14.667], [-7.509, -10.522, -14.637], [-5.183, -8.876, -14.594], [-1.539, -2.622, -14.589], [-6.136, -6.268, -14.545], [-3.783, -4.491, -14.525], [-10.762, -9.766, -14.517], [-9.337, -5.248, -14.486], [-6.92, -3.631, -14.484], [-7.75, -1.021, -14.498], [-4.349, -11.533, -14.494], [-8.496, -7.906, -14.451], [-2.841, -7.107, -14.434], [-4.618, -1.853, -14.358], [-0.87, -0.407, -12.579], [-11.322, -12.31, -12.475], [-3.846, 0.011, -12.461], [-6.658, -8.182, -12.427], [-8.782, -3.054, -12.324], [-7.513, -5.638, -12.302], [-9.058, -10.258, -12.29], [-3.75, -9.676, -12.256], [-4.521, -6.232, -12.246], [-3.113, -2.78, -12.21], [-6.248, -10.979, -12.2], [-10.092, -6.657, -11.953], [-6.033, -2.143, -11.947], [-6.487, -13.055, -10.15], [-6.558, -4.284, -10.122], [-2.322, -4.372, -10.112], [-6.513, -0.133, -10.058], [-6.506, -9.094, -9.948], [-10.843, -8.668, -9.893], [-8.786, -4.248, -8.614], [-4.318, -0.014, -8.543], [-4.432, -4.447, -8.513], [-8.708, -0.029, -8.511], [-4.348, -8.67, -8.468], [-8.649, -8.752, -8.426], [-8.738, -6.474, -7.012], [-8.755, -2.172, -6.939], [-4.384, -6.544, -6.903], [-4.37, -2.214, -6.995], [-8.734, -10.962, -6.943], [-4.352, -10.919, -6.982], [-6.555, -10.925, -5.408], [-6.555, -6.555, -5.408], [-10.925, -10.925, -5.408], [-2.185, -6.555, -5.408], [-2.185, -2.185, -5.408], [-6.555, -2.185, -5.408], [-6.555, -8.74, -3.863], [-6.555, -4.37, -3.863], [-10.925, -8.74, -3.863], [-2.185, -4.37, -3.863], [-6.555, -13.11, -3.863], [-10.925, -13.11, -3.863], [0.0, 0.0, -2.318], [-4.37, -8.74, -2.318], [-4.37, 0.0, -2.318], [-8.74, -8.74, -2.318], [-8.74, -4.37, -2.318], [-4.37, -4.37, -2.318], [-4.37, -10.925, -0.772], [-4.37, -6.555, -0.772], [-8.74, -10.925, -0.772], [-8.74, -6.555, -0.772], [-8.74, -2.185, -0.772], [-4.37, -2.185, -0.772], [-6.555, -2.185, 0.772], [-10.925, -10.925, 0.772], [-2.185, -2.185, 0.772], [-6.555, -10.925, 0.772], [-6.555, -6.555, 0.772], [-10.925, -6.555, 0.772], [-10.925, -13.11, 2.318], [-10.925, -8.74, 2.318], [-6.555, -13.11, 2.318], [-6.555, -8.74, 2.318], [-6.555, -4.37, 2.318], [-2.185, -4.37, 2.318], [-4.37, -4.37, 3.863], [-4.37, 0.0, 3.863], [-8.74, -4.37, 3.863], [0.0, 0.0, 3.863], [-4.37, -8.74, 3.863], [-8.74, -8.74, 3.863], [-4.37, -2.185, 5.408], [-8.74, -10.925, 5.408], [-8.74, -2.185, 5.408], [-4.37, -10.925, 5.408], [-4.37, -6.555, 5.408], [-8.74, -6.555, 5.408], [-2.224, -6.54, 6.993], [-2.2, -2.216, 6.946], [-6.527, -6.453, 6.991], [-6.522, -2.232, 6.952], [-10.931, -10.956, 6.959], [-6.557, -10.93, 6.973], [-5.896, -8.692, 8.314], [-11.642, -8.799, 8.351], [-2.996, -0.048, 8.386], [-5.906, -0.056, 8.399], [-2.429, -4.326, 8.532], [-6.512, -4.287, 8.627], [-2.43, -2.263, 10.542], [-8.85, -7.066, 10.692], [-8.637, -1.053, 10.708], [-4.986, -11.069, 10.804], [-8.771, -10.322, 10.819], [-3.961, -6.58, 10.816], [-4.828, -3.766, 10.86], [-5.588, -1.04, 10.906], [-7.684, -3.8, 10.978], [-6.259, -8.486, 10.952], [-11.446, -9.204, 10.998], [-10.232, -4.772, 11.034], [-7.539, -12.784, 11.085], [-3.92, -1.831, 12.902], [-9.513, -2.813, 12.942], [-10.912, -7.091, 12.988], [-6.829, -10.64, 13.01], [-4.515, -8.838, 13.059], [-3.188, -4.479, 13.063], [-1.495, -0.156, 13.066], [-5.551, -6.221, 13.077], [-8.568, -5.388, 13.116], [-9.254, -12.344, 13.127], [-12.249, -11.478, 13.145], [-7.758, -8.035, 13.137], [-7.158, -1.02, 13.142], [-10.061, -9.716, 13.242], [-6.275, -3.586, 13.239], [-2.34, -2.31, 15.354], [-3.81, -6.678, 15.369], [-5.239, -11.063, 15.39], [-7.556, -12.808, 15.389], [-10.236, -4.933, 15.392], [-6.106, -8.44, 15.415], [-5.495, -1.446, 15.414], [-8.744, -0.563, 15.416], [-9.353, -7.548, 15.422], [-7.922, -3.183, 15.424], [-8.416, -10.193, 15.449], [-4.66, -4.074, 15.428], [-11.689, -9.293, 15.454], [-7.001, -5.819, 15.452], [-10.774, -11.929, 15.472], [-8.607, -5.382, 17.768], [-10.94, -7.126, 17.773], [-4.523, -8.876, 17.796], [-7.14, -1.005, 17.784], [-9.479, -2.758, 17.759], [-3.069, -4.502, 17.755], [-5.393, -6.262, 17.787], [-7.724, -8.008, 17.789], [-10.052, -9.745, 17.814], [-12.387, -11.491, 17.808], [-1.602, -0.135, 17.773], [-3.926, -1.875, 17.764], [-6.265, -3.625, 17.775], [-6.839, -10.626, 17.795], [-9.166, -12.371, 17.788], [-10.198, -4.943, 20.103], [-3.796, -6.7, 20.143], [-6.121, -8.448, 20.169], [-8.73, -0.571, 20.146], [-2.33, -2.301, 20.11], [-4.668, -4.068, 20.115], [-6.991, -5.828, 20.138], [-9.325, -7.568, 20.14], [-11.661, -9.321, 20.178], [-5.252, -11.073, 20.168], [-7.588, -12.798, 20.158], [-5.539, -1.443, 20.138], [-7.859, -3.202, 20.12], [-8.45, -10.18, 20.172], [-10.772, -11.932, 20.171]]}, "structure_relaxed_in_r2scan": {"lattice_angstrom": [[-8.74, 0.0, 0.0], [-4.37, -13.11, 0.0], [0.857, -4.821, 39.39]], "species": ["Ta", "Ta", "Ta", "Ta", "Ta", "Ta", "Ta", "Ta", "Ta", "Ta", "Ta", "Ta", "Ta", "Ta", "Ta", "Ta", "Ta", "Ta", "Ta", "Ta", "Ta", "Ta", "Ta", "Ta", "Ta", "Ta", "Ta", "Ta", "Ta", "Ta", "Al", "Al", "Al", "Al", "Sb", "Al", "Sb", "Sb", "Sb", "Al", "Ta", "Sb", "Al", "Sb", "Sb", "Sb", "Sb", "Sb", "Sb", "Al", "Al", "Al", "Al", "Al", "Al", "Sb", "Sb", "Sb", "Sb", "Sb", "Sb", "Al", "Al", "Al", "Al", "Al", "Al", "Sb", "Sb", "Sb", "Sb", "Sb", "Sb", "Al", "Al", "Al", "Al", "Al", "Al", "Sb", "Sb", "Sb", "Sb", "Sb", "Sb", "Al", "Al", "Al", "Al", "Al", "Al", "Sb", "Sb", "Sb", "Sb", "Sb", "Sb", "Al", "Al", "Al", "Al", "Al", "Al", "Sb", "Sb", "Sb", "Sb", "Sb", "Sb", "Al", "Al", "Al", "Al", "Al", "Al", "Sb", "Sb", "Sb", "Sb", "Sb", "Sb", "Ta", "Sb", "Sb", "Sb", "Sb", "Sb", "Al", "Al", "Al", "Al", "Al", "Al", "Al", "Ta", "Ta", "Ta", "Ta", "Ta", "Ta", "Ta", "Ta", "Ta", "Ta", "Ta", "Ta", "Ta", "Ta", "Ta", "Ta", "Ta", "Ta", "Ta", "Ta", "Ta", "Ta", "Ta", "Ta", "Ta", "Ta", "Ta", "Ta", "Ta", "Ta", "Ta", "Ta", "Ta", "Ta", "Ta", "Ta", "Ta", "Ta", "Ta", "Ta", "Ta", "Ta", "Ta", "Ta", "Ta", "Ta", "Ta", "Ta", "Ta", "Ta", "Ta", "Ta", "Ta", "Ta", "Ta", "Ta", "Ta", "Ta", "Ta", "Ta"], "cartesian_positions_angstrom": [[-8.291, -12.779, -17.01], [-5.927, -11.032, -16.954], [-0.676, -0.575, -16.956], [-9.146, -10.15, -16.919], [-3.08, -2.301, -16.898], [-6.845, -8.383, -16.911], [-3.617, -9.29, -16.918], [-11.5, -11.901, -16.93], [-2.196, -4.917, -16.841], [-4.502, -6.672, -16.864], [-7.734, -5.789, -16.853], [-5.388, -4.06, -16.83], [-8.585, -3.186, -16.869], [-6.255, -1.44, -16.863], [-10.055, -7.538, -16.822], [-2.351, -0.017, -14.753], [-9.824, -12.374, -14.709], [-7.517, -10.546, -14.633], [-5.24, -8.898, -14.629], [-1.563, -2.646, -14.614], [-6.197, -6.285, -14.552], [-3.804, -4.498, -14.498], [-10.765, -9.789, -14.533], [-9.375, -5.279, -14.476], [-6.929, -3.649, -14.505], [-7.735, -1.034, -14.521], [-4.359, -11.546, -14.524], [-8.53, -7.925, -14.47], [-2.871, -7.144, -14.4], [-4.639, -1.87, -14.383], [-0.888, -0.437, -12.592], [-11.35, -12.219, -12.464], [-3.843, 0.075, -12.504], [-6.7, -8.183, -12.426], [-8.766, -3.028, -12.348], [-7.515, -5.63, -12.264], [-9.042, -10.224, -12.288], [-3.768, -9.598, -12.317], [-4.573, -6.25, -12.233], [-3.051, -2.692, -12.204], [-6.229, -10.972, -12.212], [-10.12, -6.618, -11.934], [-5.978, -2.208, -11.934], [-6.495, -13.107, -10.158], [-6.571, -4.282, -10.078], [-2.332, -4.348, -10.094], [-6.526, -0.166, -10.093], [-6.474, -9.098, -9.949], [-10.754, -8.693, -9.867], [-8.8, -4.255, -8.597], [-4.331, -0.003, -8.555], [-4.441, -4.463, -8.489], [-8.704, -0.01, -8.513], [-4.304, -8.67, -8.489], [-8.584, -8.725, -8.394], [-8.72, -6.46, -6.979], [-8.754, -2.163, -6.939], [-4.381, -6.565, -6.893], [-4.368, -2.204, -6.993], [-8.734, -10.957, -6.941], [-4.346, -10.912, -6.978], [-6.555, -10.925, -5.408], [-6.555, -6.555, -5.408], [-10.925, -10.925, -5.408], [-2.185, -6.555, -5.408], [-2.185, -2.185, -5.408], [-6.555, -2.185, -5.408], [-6.555, -8.74, -3.863], [-6.555, -4.37, -3.863], [-10.925, -8.74, -3.863], [-2.185, -4.37, -3.863], [-6.555, -13.11, -3.863], [-10.925, -13.11, -3.863], [0.0, 0.0, -2.318], [-4.37, -8.74, -2.318], [-4.37, 0.0, -2.318], [-8.74, -8.74, -2.318], [-8.74, -4.37, -2.318], [-4.37, -4.37, -2.318], [-4.37, -10.925, -0.772], [-4.37, -6.555, -0.772], [-8.74, -10.925, -0.772], [-8.74, -6.555, -0.772], [-8.74, -2.185, -0.772], [-4.37, -2.185, -0.772], [-6.555, -2.185, 0.772], [-10.925, -10.925, 0.772], [-2.185, -2.185, 0.772], [-6.555, -10.925, 0.772], [-6.555, -6.555, 0.772], [-10.925, -6.555, 0.772], [-10.925, -13.11, 2.318], [-10.925, -8.74, 2.318], [-6.555, -13.11, 2.318], [-6.555, -8.74, 2.318], [-6.555, -4.37, 2.318], [-2.185, -4.37, 2.318], [-4.37, -4.37, 3.863], [-4.37, 0.0, 3.863], [-8.74, -4.37, 3.863], [0.0, 0.0, 3.863], [-4.37, -8.74, 3.863], [-8.74, -8.74, 3.863], [-4.37, -2.185, 5.408], [-8.74, -10.925, 5.408], [-8.74, -2.185, 5.408], [-4.37, -10.925, 5.408], [-4.37, -6.555, 5.408], [-8.74, -6.555, 5.408], [-2.226, -6.498, 6.996], [-2.182, -2.21, 6.924], [-6.533, -6.428, 6.985], [-6.528, -2.224, 6.956], [-10.93, -10.962, 6.955], [-6.558, -10.937, 6.966], [-5.891, -8.691, 8.292], [-11.67, -8.779, 8.327], [-2.944, -0.058, 8.372], [-5.85, -0.065, 8.396], [-2.43, -4.27, 8.531], [-6.527, -4.277, 8.622], [-2.438, -2.314, 10.649], [-8.895, -7.117, 10.735], [-8.619, -1.088, 10.705], [-4.979, -11.05, 10.855], [-8.749, -10.376, 10.821], [-3.956, -6.597, 10.851], [-4.85, -3.81, 10.866], [-5.556, -1.026, 10.918], [-7.712, -3.846, 10.974], [-6.293, -8.525, 10.93], [-11.389, -9.171, 10.959], [-10.244, -4.839, 11.037], [-7.501, -12.774, 11.06], [-3.918, -1.828, 12.961], [-9.523, -2.819, 12.956], [-10.911, -7.098, 13.019], [-6.806, -10.651, 13.062], [-4.507, -8.846, 13.052], [-3.169, -4.466, 13.073], [-1.507, -0.176, 13.085], [-5.541, -6.216, 13.09], [-8.575, -5.397, 13.143], [-9.242, -12.348, 13.14], [-12.245, -11.498, 13.171], [-7.724, -8.051, 13.146], [-7.146, -1.025, 13.136], [-10.066, -9.713, 13.225], [-6.28, -3.591, 13.249], [-2.34, -2.313, 15.376], [-3.807, -6.676, 15.414], [-5.233, -11.074, 15.428], [-7.556, -12.809, 15.435], [-10.225, -4.938, 15.428], [-6.116, -8.45, 15.451], [-5.496, -1.46, 15.432], [-8.733, -0.566, 15.455], [-9.34, -7.553, 15.458], [-7.922, -3.185, 15.453], [-8.424, -10.202, 15.503], [-4.671, -4.082, 15.463], [-11.656, -9.295, 15.498], [-7.004, -5.817, 15.465], [-10.775, -11.94, 15.495], [-8.602, -5.383, 17.777], [-10.94, -7.123, 17.775], [-4.523, -8.864, 17.804], [-7.142, -1.001, 17.785], [-9.469, -2.758, 17.76], [-3.072, -4.491, 17.754], [-5.403, -6.262, 17.79], [-7.722, -8.021, 17.784], [-10.048, -9.743, 17.823], [-12.393, -11.484, 17.805], [-1.598, -0.143, 17.776], [-3.936, -1.877, 17.772], [-6.272, -3.625, 17.78], [-6.835, -10.633, 17.802], [-9.171, -12.375, 17.809], [-10.193, -4.93, 20.103], [-3.788, -6.702, 20.151], [-6.122, -8.441, 20.184], [-8.741, -0.559, 20.148], [-2.329, -2.294, 20.107], [-4.663, -4.066, 20.114], [-6.99, -5.831, 20.15], [-9.332, -7.565, 20.164], [-11.655, -9.319, 20.203], [-5.252, -11.053, 20.177], [-7.593, -12.785, 20.177], [-5.54, -1.438, 20.146], [-7.857, -3.201, 20.124], [-8.452, -10.17, 20.195], [-10.782, -11.92, 20.203]]}}, {"contact_face": "(100)", "contact_strains_percent": [4.5, 4.5], "area_angstrom2": 95.5, "formula": "Al44Sb41Ta69", "electron_barrier_eV": 0.93, "hole_barrier_eV": 0.64, "interface_energy_J_per_m2": 0.83, "rough_electron_barriers_at_the_semiconductors_upper_and_lower_faces_from_the_field_in_its_middle_eV": [0.99, 0.87], "k_mesh": [4, 4, 1], "largest_force_eV_per_angstrom": 0.096, "relaxation_settled": true, "thickest_mixed_layer_angstrom": 0.4, "contact_atoms": 69, "contact_atoms_over_3.6_angstrom_from_the_semiconductors": 37, "structure_from_the_learned_potential": {"lattice_angstrom": [[4.37, 8.74, 0.0], [-8.74, 4.37, 0.0], [-4.359, -1.126, 37.989]], "species": ["Ta", "Ta", "Ta", "Ta", "Ta", "Ta", "Ta", "Ta", "Ta", "Ta", "Ta", "Ta", "Ta", "Ta", "Ta", "Ta", "Al", "Al", "Al", "Ta", "Ta", "Ta", "Ta", "Ta", "Al", "Al", "Al", "Sb", "Sb", "Sb", "Sb", "Sb", "Al", "Al", "Al", "Al", "Al", "Sb", "Sb", "Sb", "Sb", "Sb", "Al", "Al", "Al", "Al", "Al", "Sb", "Sb", "Sb", "Sb", "Sb", "Al", "Al", "Al", "Al", "Al", "Sb", "Sb", "Sb", "Sb", "Sb", "Al", "Al", "Al", "Al", "Al", "Sb", "Sb", "Sb", "Sb", "Sb", "Al", "Al", "Al", "Al", "Al", "Sb", "Sb", "Sb", "Sb", "Sb", "Al", "Al", "Al", "Al", "Al", "Sb", "Sb", "Sb", "Sb", "Sb", "Al", "Al", "Al", "Al", "Al", "Sb", "Sb", "Sb", "Sb", "Sb", "Sb", "Al", "Al", "Al", "Ta", "Ta", "Ta", "Ta", "Ta", "Ta", "Ta", "Ta", "Ta", "Ta", "Ta", "Ta", "Ta", "Ta", "Ta", "Ta", "Ta", "Ta", "Ta", "Ta", "Ta", "Ta", "Ta", "Ta", "Ta", "Ta", "Ta", "Ta", "Ta", "Ta", "Ta", "Ta", "Ta", "Ta", "Ta", "Ta", "Ta", "Ta", "Ta", "Ta", "Ta", "Ta", "Ta", "Ta", "Ta", "Ta", "Ta", "Ta"], "cartesian_positions_angstrom": [[1.747, 5.453, -14.86], [-1.506, 4.282, -14.827], [-2.655, 7.608, -14.813], [-3.728, 10.942, -14.805], [0.597, 8.728, -14.807], [-0.417, 1.032, -14.832], [-5.834, 6.48, -14.837], [-4.798, 3.226, -14.815], [0.766, 3.204, -13.327], [-4.813, 8.841, -13.304], [-2.601, 2.086, -13.277], [-0.515, 6.525, -13.273], [2.736, 7.62, -13.246], [-1.686, 9.803, -13.215], [-3.545, 5.308, -13.207], [-6.906, 4.327, -13.192], [-5.63, 6.56, -12.082], [-0.407, 1.002, -12.019], [-4.737, 3.092, -11.937], [1.588, 5.478, -11.808], [-2.82, 7.62, -11.695], [-3.848, 11.135, -11.645], [-1.201, 4.091, -11.644], [0.376, 8.781, -11.634], [1.028, 2.89, -10.546], [-0.538, 6.569, -10.447], [2.528, 7.708, -10.419], [-5.167, 8.781, -10.304], [-2.342, 1.916, -10.232], [-3.147, 5.338, -10.167], [-1.843, 9.797, -10.075], [-6.828, 4.629, -10.073], [-0.3, 4.357, -8.788], [0.438, 8.695, -8.743], [4.03, 8.704, -8.519], [-4.719, 4.335, -8.311], [-3.649, 8.737, -8.202], [-4.347, 2.07, -6.964], [-4.376, 6.548, -6.86], [-4.346, 10.966, -6.898], [-0.04, 2.237, -7.02], [-0.023, 6.528, -7.116], [2.185, 6.555, -5.408], [-2.185, 2.185, -5.408], [-2.185, 6.555, -5.408], [-2.185, 10.925, -5.408], [-6.555, 6.555, -5.408], [2.185, 8.74, -3.863], [-2.185, 4.37, -3.863], [-2.185, 8.74, -3.863], [-6.555, 4.37, -3.863], [2.185, 4.37, -3.863], [-4.37, 8.74, -2.318], [0.0, 0.0, -2.318], [0.0, 4.37, -2.318], [0.0, 8.74, -2.318], [-4.37, 4.37, -2.318], [-4.37, 10.925, -0.772], [0.0, 2.185, -0.772], [0.0, 6.555, -0.772], [-4.37, 2.185, -0.772], [-4.37, 6.555, -0.772], [-2.185, 6.555, 0.772], [-2.185, 10.925, 0.772], [-6.555, 6.555, 0.772], [2.185, 6.555, 0.772], [-2.185, 2.185, 0.772], [-2.185, 8.74, 2.318], [-6.555, 4.37, 2.318], [2.185, 4.37, 2.318], [2.185, 8.74, 2.318], [-2.185, 4.37, 2.318], [0.0, 4.37, 3.863], [0.0, 8.74, 3.863], [-4.37, 4.37, 3.863], [-4.37, 8.74, 3.863], [-4.37, 13.11, 3.863], [0.0, 6.555, 5.408], [-4.37, 2.185, 5.408], [-4.37, 6.555, 5.408], [-4.37, 10.925, 5.408], [0.0, 2.185, 5.408], [-6.535, 6.476, 6.96], [2.153, 6.592, 6.959], [-2.168, 2.221, 6.918], [-2.201, 6.596, 6.998], [-2.183, 10.904, 6.911], [-6.506, 8.695, 8.428], [2.206, 8.833, 8.492], [-2.312, 4.358, 8.521], [-6.496, 4.27, 8.525], [-2.222, 8.809, 8.546], [-4.369, 12.236, 9.746], [-0.022, 4.37, 9.816], [-4.429, 9.628, 9.941], [0.025, 9.432, 9.999], [-4.39, 3.634, 10.13], [0.155, 6.84, 10.896], [-4.692, 5.404, 12.214], [-0.569, 3.276, 12.231], [-8.184, 4.31, 12.259], [-5.865, 8.791, 12.273], [-2.563, 9.705, 12.306], [-3.717, 2.048, 12.368], [1.996, 7.644, 12.592], [-1.725, 6.375, 12.635], [-6.98, 6.524, 13.66], [-0.399, 8.608, 13.71], [-5.928, 3.218, 13.739], [0.673, 5.44, 13.761], [-1.512, 1.104, 13.832], [-3.763, 7.592, 13.849], [-2.667, 4.229, 13.888], [-4.716, 10.845, 13.917], [-3.744, 2.088, 15.255], [-4.841, 5.392, 15.299], [-0.401, 3.23, 15.304], [-8.052, 4.334, 15.308], [-5.899, 8.672, 15.319], [-2.582, 9.751, 15.333], [1.764, 7.582, 15.323], [-1.521, 6.486, 15.331], [-2.626, 4.293, 16.899], [-6.985, 6.492, 16.859], [-1.51, 1.034, 16.885], [-5.892, 3.212, 16.875], [-3.718, 7.572, 16.898], [-4.788, 10.861, 16.914], [0.67, 5.389, 16.886], [-0.426, 8.673, 16.88], [-1.517, 6.486, 18.455], [-0.422, 3.207, 18.464], [-5.894, 8.666, 18.469], [-4.807, 5.393, 18.462], [-3.707, 2.116, 18.461], [1.756, 7.582, 18.454], [-8.068, 4.309, 18.46], [-2.609, 9.766, 18.47], [-3.709, 7.579, 20.02], [-2.61, 4.304, 20.015], [0.668, 5.397, 20.026], [-6.981, 6.484, 20.031], [-5.889, 3.208, 20.021], [-0.423, 8.669, 20.018], [-1.514, 1.017, 20.013], [-4.798, 10.857, 20.013], [-5.899, 8.677, 21.591], [-4.806, 5.398, 21.591], [-1.529, 6.502, 21.583], [-0.419, 3.209, 21.575], [-8.061, 4.284, 21.592], [-2.617, 9.75, 21.589], [-3.69, 2.104, 21.579], [1.775, 7.574, 21.597]]}, "structure_relaxed_in_r2scan": {"lattice_angstrom": [[4.37, 8.74, 0.0], [-8.74, 4.37, 0.0], [-4.37, -1.151, 37.959]], "species": ["Ta", "Ta", "Ta", "Ta", "Ta", "Ta", "Ta", "Ta", "Ta", "Ta", "Ta", "Ta", "Ta", "Ta", "Ta", "Ta", "Al", "Al", "Al", "Ta", "Ta", "Ta", "Ta", "Ta", "Al", "Al", "Al", "Sb", "Sb", "Sb", "Sb", "Sb", "Al", "Al", "Al", "Al", "Al", "Sb", "Sb", "Sb", "Sb", "Sb", "Al", "Al", "Al", "Al", "Al", "Sb", "Sb", "Sb", "Sb", "Sb", "Al", "Al", "Al", "Al", "Al", "Sb", "Sb", "Sb", "Sb", "Sb", "Al", "Al", "Al", "Al", "Al", "Sb", "Sb", "Sb", "Sb", "Sb", "Al", "Al", "Al", "Al", "Al", "Sb", "Sb", "Sb", "Sb", "Sb", "Al", "Al", "Al", "Al", "Al", "Sb", "Sb", "Sb", "Sb", "Sb", "Al", "Al", "Al", "Al", "Al", "Sb", "Sb", "Sb", "Sb", "Sb", "Sb", "Al", "Al", "Al", "Ta", "Ta", "Ta", "Ta", "Ta", "Ta", "Ta", "Ta", "Ta", "Ta", "Ta", "Ta", "Ta", "Ta", "Ta", "Ta", "Ta", "Ta", "Ta", "Ta", "Ta", "Ta", "Ta", "Ta", "Ta", "Ta", "Ta", "Ta", "Ta", "Ta", "Ta", "Ta", "Ta", "Ta", "Ta", "Ta", "Ta", "Ta", "Ta", "Ta", "Ta", "Ta", "Ta", "Ta", "Ta", "Ta", "Ta", "Ta"], "cartesian_positions_angstrom": [[1.75, 5.501, -14.865], [-1.506, 4.341, -14.829], [-2.636, 7.642, -14.809], [-3.725, 10.96, -14.809], [0.6, 8.747, -14.827], [-0.432, 1.054, -14.832], [-5.832, 6.502, -14.818], [-4.795, 3.26, -14.783], [0.762, 3.206, -13.361], [-4.82, 8.852, -13.312], [-2.61, 2.134, -13.321], [-0.527, 6.588, -13.26], [2.745, 7.675, -13.266], [-1.67, 9.841, -13.226], [-3.548, 5.341, -13.202], [-6.929, 4.361, -13.206], [-5.635, 6.562, -12.055], [-0.429, 1.06, -12.001], [-4.748, 3.154, -11.929], [1.547, 5.545, -11.872], [-2.824, 7.691, -11.684], [-3.852, 11.166, -11.654], [-1.154, 4.152, -11.655], [0.4, 8.82, -11.683], [1.066, 2.926, -10.564], [-0.542, 6.64, -10.405], [2.536, 7.73, -10.387], [-5.204, 8.886, -10.309], [-2.358, 1.994, -10.256], [-3.146, 5.385, -10.168], [-1.778, 9.878, -10.085], [-6.91, 4.645, -10.026], [-0.34, 4.303, -8.815], [0.611, 8.682, -8.731], [3.929, 8.627, -8.419], [-4.733, 4.327, -8.342], [-3.585, 8.674, -8.282], [-4.333, 2.05, -6.98], [-4.381, 6.532, -6.871], [-4.323, 10.872, -6.891], [-0.063, 2.19, -7.009], [-0.031, 6.499, -7.129], [2.185, 6.555, -5.408], [-2.185, 2.185, -5.408], [-2.185, 6.555, -5.408], [-2.185, 10.925, -5.408], [-6.555, 6.555, -5.408], [2.185, 8.74, -3.863], [-2.185, 4.37, -3.863], [-2.185, 8.74, -3.863], [-6.555, 4.37, -3.863], [2.185, 4.37, -3.863], [-4.37, 8.74, -2.318], [0.0, 0.0, -2.318], [0.0, 4.37, -2.318], [0.0, 8.74, -2.318], [-4.37, 4.37, -2.318], [-4.37, 10.925, -0.772], [0.0, 2.185, -0.772], [0.0, 6.555, -0.772], [-4.37, 2.185, -0.772], [-4.37, 6.555, -0.772], [-2.185, 6.555, 0.772], [-2.185, 10.925, 0.772], [-6.555, 6.555, 0.772], [2.185, 6.555, 0.772], [-2.185, 2.185, 0.772], [-2.185, 8.74, 2.318], [-6.555, 4.37, 2.318], [2.185, 4.37, 2.318], [2.185, 8.74, 2.318], [-2.185, 4.37, 2.318], [0.0, 4.37, 3.863], [0.0, 8.74, 3.863], [-4.37, 4.37, 3.863], [-4.37, 8.74, 3.863], [-4.37, 13.11, 3.863], [0.0, 6.555, 5.408], [-4.37, 2.185, 5.408], [-4.37, 6.555, 5.408], [-4.37, 10.925, 5.408], [0.0, 2.185, 5.408], [-6.532, 6.478, 6.96], [2.152, 6.573, 6.972], [-2.168, 2.212, 6.919], [-2.196, 6.597, 6.999], [-2.182, 10.892, 6.918], [-6.484, 8.674, 8.456], [2.219, 8.828, 8.496], [-2.314, 4.352, 8.515], [-6.477, 4.265, 8.529], [-2.213, 8.806, 8.566], [-4.349, 12.239, 9.762], [-0.02, 4.338, 9.818], [-4.41, 9.633, 9.995], [0.051, 9.368, 10.039], [-4.372, 3.659, 10.169], [0.133, 6.794, 10.895], [-4.706, 5.5, 12.208], [-0.606, 3.24, 12.23], [-8.166, 4.324, 12.282], [-5.889, 8.836, 12.3], [-2.493, 9.747, 12.301], [-3.709, 1.994, 12.357], [1.988, 7.637, 12.556], [-1.79, 6.376, 12.579], [-6.992, 6.546, 13.686], [-0.403, 8.584, 13.779], [-5.905, 3.25, 13.778], [0.63, 5.445, 13.79], [-1.536, 1.069, 13.873], [-3.745, 7.652, 13.884], [-2.679, 4.222, 13.911], [-4.725, 10.867, 13.954], [-3.752, 2.08, 15.268], [-4.831, 5.406, 15.29], [-0.414, 3.232, 15.299], [-8.066, 4.342, 15.319], [-5.92, 8.684, 15.331], [-2.562, 9.773, 15.336], [1.746, 7.578, 15.323], [-1.533, 6.491, 15.333], [-2.624, 4.293, 16.888], [-6.99, 6.498, 16.842], [-1.517, 1.05, 16.906], [-5.897, 3.228, 16.873], [-3.735, 7.582, 16.896], [-4.786, 10.862, 16.92], [0.653, 5.39, 16.875], [-0.434, 8.668, 16.89], [-1.523, 6.497, 18.448], [-0.424, 3.207, 18.481], [-5.897, 8.666, 18.479], [-4.811, 5.402, 18.467], [-3.714, 2.123, 18.462], [1.752, 7.58, 18.448], [-8.068, 4.321, 18.463], [-2.614, 9.766, 18.474], [-3.709, 7.59, 20.008], [-2.615, 4.31, 20.0], [0.676, 5.399, 19.996], [-6.982, 6.483, 20.02], [-5.89, 3.225, 19.992], [-0.43, 8.672, 19.974], [-1.522, 1.021, 19.968], [-4.802, 10.866, 19.983], [-5.906, 8.68, 21.564], [-4.803, 5.409, 21.546], [-1.522, 6.497, 21.544], [-0.425, 3.217, 21.549], [-8.07, 4.293, 21.577], [-2.619, 9.778, 21.588], [-3.697, 2.108, 21.562], [1.759, 7.571, 21.581]]}}], "run_times": ["structure search with the learned potential PET-MAD, 7 runs (63 to 194 atoms): 364 to 934 s each on 16 vCPUs (AMD EPYC).", "r²SCAN relaxation in our DFT code, 3 runs (150 to 165 atoms): 227 to 405 s each on 16 vCPUs (AMD EPYC).", "r²SCAN single point in our DFT code (150 atoms): 324 s on 60 vCPUs (AMD EPYC).", "r²SCAN single point in our DFT code, 3 runs (154 to 194 atoms): 136 to 256 s each on 60 vCPUs (AMD EPYC, Intel Xeon).", "r²SCAN relaxation in our DFT code (194 atoms): 414 s on 60 vCPUs (AMD EPYC)."]}